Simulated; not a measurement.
{"formula": "Cu3PS4", "space_group": "Pmn2_1", "property": "point defect", "of": {"defect": "Li on Cu's site", "site": ["Cu", "2a", 0, 0.1514, 0]}, "method": {"name": "HSE06 supercell at one k-point, with the atoms held where r²SCAN left them after a search in PBEsol, and corrected for its size", "program": "VASP 6.6.1, with our DFT code for the band gap and the permittivities, and pydefect 0.10.1 for the correction", "known_error": "This sort of defect wasn't checked systematically, but donors' levels deeper than 0.1 eV were 0.3 eV from measured ones on average, and anion vacancies' 0.5 eV."}, "notes": ["An electron that might trap itself beside it wasn't sought. This Li has its usual valence at a charge of 0, so at −2 the last electrons may be trapped on the host's atoms beside it. Only the nearest neighbours are listed, so longer bonds may be left out.", "The remaining notes are on the crystal's structure and ground state.", "r²SCAN puts Cu's and Ag's filled d levels too high, so such a compound's gap is typically 0.6 to 1.1 eV too narrow, and can close."], "caution": "Some of these results are doubtful; see the notes after them.", "values": {"host_band_gap_eV": 2.24, "stable_charges": null, "transition_levels": [{"charges": "0/-2", "above_valence_band_eV": null, "below_conduction_band_eV": null}]}, "structure": {"cell": {"a": 7.22, "b": 6.291, "c": 6.038}, "sites": [["Cu", "2a", 0, 0.1514, 0], ["Cu", "4b", 0.2471, 0.3248, 0.4924], ["P", "2a", 0, 0.8256, 0.5027], ["S", "2a", 0, 0.1355, 0.6231], ["S", "2a", 0, 0.8213, 0.158], ["S", "4b", 0.2372, 0.668, 0.6183]], "relaxed_in": "r²SCAN", "starting_structure": "a measured one from the Crystallography Open Database"}, "ground_state": {"method": "r²SCAN", "program": "our DFT code", "energy_above_hull_meV_per_atom": 0, "magnetic_order": "none"}, "notes_on_the_results": {"notes": ["Charges from +2 to −2 were calculated, in a supercell of 64 atoms whose images lie 11.3 Å apart. There, at one mean-value k-point, away from Γ, VASP relaxed 15 defect structures with PBEsol, and then, with r²SCAN, the best at each charge that the defect held. A relaxation stops, often at its first step in the second functional, once it is predicted to gain under 4 meV more in the first or 8 meV in the second, and that gain is counted. One that runs out of steps may have up to 50 meV left. The size correction (after Kumagai and Oba) uses a static permittivity of 9.6 to 10.2 by axis. Of two sites it is on the one that is lowest at a charge of 0, by 0.12 eV in PBEsol. Its other charges were started only there, and on another site its levels may differ.", "VASP then ran HSE06 on two of the defect's structures and on the perfect cell, with the atoms held. Those are the states that were stable in r²SCAN or might become so, and the hybrid hasn't tested any other charge. The valence-band top is the perfect cell's highest level, moved by r²SCAN's step from its k-point to the true top, and the gap of 2.2 eV is HSE06's by our DFT code.", "As the Fermi level rises through the gap, the defect's charge seems to go from 0 to −2. (0/−2) isn't settled: at a charge of −1, no state was found that holds its hole, but with a calculated band mass of 0.78 free-electron masses that would be bound too tightly for a hydrogen-like model. Whatever that state's energy, the charges 0 and −2 cross 2.17 eV above the valence-band top and 0.07 eV below the conduction-band bottom. The charge of 0 may not be stable at all, since the state at a charge of −1 may lie lower. No positive state was found to be stable in the gap.", "Counting from the valence-band top, the study from r²SCAN's energies, in the same gap, has (0/−2) unsettled at 2.02 eV.", "At a charge of 0, it has 4 S at 2.39 to 2.44 Å, where Cu had 4 S at 2.28 to 2.32 Å. At a charge of −2, it has 4 S at 2.33 to 2.39 Å, where Cu had 4 S at 2.28 to 2.32 Å."]}, "run_times": {"this_property": ["Our DFT code, r²SCAN single point (16 atoms, 36 k-points): 8 s on 4 vCPUs (AMD EPYC).", "Our DFT code, HSE06 single point with band energies (16 atoms, 54 k-points, bands at 3 k-points): 85 s on 16 vCPUs (AMD EPYC).", "Our DFT code, r²SCAN single point with band energies (16 atoms, 64 k-points, bands at 4 k-points): 13 s on 4 vCPUs (AMD EPYC).", "Our DFT code, r²SCAN DFPT Γ-point phonons, permittivity and Born charges with their ground state (16 atoms, 96 k-points, further k-points of its own for the field's response): 80 s on 16 vCPUs (AMD EPYC).", "pydefect, finite-size charge corrections, 15 runs: 2 s each on 4 vCPUs, summing to 30 s.", "Its runs, timed or not, include those on the perfect crystal, and the semilocal search for the defect's structures."]}}